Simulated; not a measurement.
{"formula": "Y4C2Sb", "space_group": "Cmcm", "property": "Bader charges", "method": {"name": "r²SCAN, with Bader's analysis of the density", "program": "our DFT code", "known_error": "In our tests on over 100 crystals, our DFT code's and VASP's mean charges of an element differed by 0.01 e in the median, and by about 0.3 e at most, in perchlorates, where our DFT code's match a calculation with all the electrons."}, "notes": ["Sites are numbered by element in the order of the structure's list, and are given only where an element's atoms differ by 0.05 e or more.", "A Bader charge is not an oxidation state: in a salt it's usually smaller, and in an alloy it also counts how the atoms share the space.", "Our own script averages the atoms' charges, and gives any maximum of the density on a bond between two like atoms of a non-metal or metalloid to those atoms.", "Electrons between the atoms, as in an electride, count as an atom's unless the density has a maximum there.", "The values leave out spin–orbit coupling."], "structure": {"cell": {"a": 3.843, "b": 12.333, "c": 12.814}, "sites": [["Y", "4a", 0, 0, 0], ["Y", "4c", 0, 0.4202, 0.25], ["Y", "8f", 0, 0.2613, 0.603], ["C", "8f", 0, 0.3638, 0.0583], ["Sb", "4c", 0, 0.1106, 0.25]], "relaxed_in": "r²SCAN", "starting_structure": "a calculated one from the Alexandria database"}, "values": {"mean_charges_e": {"Y": 1.66, "C": -2.3, "Sb": -1.9}, "charges_of_unlike_sites_e": {"Y1": 1.85, "Y2": 1.48, "Y3": 1.64}, "mean_basin_volumes_Å3": {"Y": 16.6, "C": 22.2, "Sb": 40.0}, "electrons_outside_the_atoms_per_formula_unit": null}, "ground_state": {"method": "r²SCAN", "program": "our DFT code", "energy_above_hull_meV_per_atom": 7, "magnetic_order": "antiferromagnetic"}, "notes_on_the_results": {"notes": ["The density has maxima away from the nuclei, whose electrons belong to no atom.", "Some maxima of the density away from the nuclei are so faint that a small change of the density could remove them, so we give no value for the electrons outside the atoms. Summed over a formula unit's atoms, the charges equal the number of those electrons, so the mean charges share that doubt.", "The remaining notes are on the crystal's structure and ground state.", "Each spin is spread over several atoms or lies between them. The spin density's absolute value adds up to 0.83 μB per formula unit, and the moments within atomic spheres, without their signs, to 0.17. The state that counts as parallel spins has a net moment of 1.00 μB per formula unit. DFT often gives a metal weak moments that the real one lacks, so this one's may not be real."]}, "run_times": {"this_property": ["Our DFT code, r²SCAN single point with Bader charges (28 atoms, 162 k-points, spin-polarised): 14 min on 4 vCPUs (Intel Xeon)."]}}